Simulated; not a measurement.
{"formula": "RbUO3Cl", "space_group": "P2_1/m", "property": "band gap", "method": {"name": "HSE06, without phonons or spin–orbit coupling, but for the values that name the coupling", "program": "dft"}, "notes": ["The change that spin–orbit coupling makes to the gap is from HSE06 made self-consistent with it.", "Coordinates of k are in the reciprocal axes of the conventional cell."], "structure": {"cell": {"a": 7.4, "b": 4.121, "c": 8.642, "beta": 104.7}, "sites": [["Rb", "2e", 0.1429, 0.25, 0.249], ["U", "2e", 0.3813, 0.25, 0.8252], ["O", "2e", 0.1594, 0.25, 0.8821], ["O", "2e", 0.5517, 0.25, 0.0845], ["O", "2e", 0.5918, 0.25, 0.7542], ["Cl", "2e", 0.78, 0.25, 0.4196]], "relaxed_in": "r²SCAN", "starting_structure": "a measured one from the Crystallography Open Database"}, "values": {"band_gap_eV": 3.81, "gap_type": "indirect, but nearly direct", "valence_top_at": "zone-boundary point k = (0, 0, 0.5)", "conduction_bottom_at": "zone-boundary point k = (0.5, 0, −0.5)", "least_direct_gap_eV": 3.82, "least_direct_gap_at": "Γ", "band_gap_with_spin_orbit_eV": 3.23, "gap_type_with_spin_orbit": "direct, or nearly so", "least_direct_gap_with_spin_orbit_eV": 3.23}, "ground_state": {"method": "r²SCAN", "program": "dft", "energy_above_hull_meV_per_atom": 0, "band_gap_eV": 2.1, "band_gap_with_spin_orbit_eV": 1.66, "magnetic_order": "none"}, "notes_on_the_results": {"notes": ["A uranyl group also absorbs light from about 2.5 eV (Skrodzki et al., 2018, Sci. Rep. 8, 11629), by an excitation within the group, which a band gap leaves out."]}, "run_times": {"this_property": ["HSE06 single point with band energies, 2 runs (12 atoms): 37 s (18 k-points, bands at 3 k-points) and 87 s (48 k-points, bands at 4 k-points) on 16 vCPUs (AMD EPYC).", "HSE06+SOC single point with band energies (12 atoms, 18 k-points, bands at 3 k-points): 4.5 min on 16 vCPUs (AMD EPYC).", "Together these used 1.7 vCPU-hours."]}}